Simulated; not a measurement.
{"formula": "Cu3CrTe3S", "space_group": "R3m", "property": "plasma frequency and Fermi velocity", "method": {"name": "r²SCAN", "program": "The DFT code and BoltzTraP2 26.3.1", "known_error": "In our tests on 28 metals, its plasma frequencies missed the measured ones by 13% in the median and were mostly too high, most of all in the magnets Fe and FeSn, at 1.7 and 2.6 times the measured."}, "notes": ["BoltzTraP2 interpolated the bands from 418 irreducible k-points. The sums over the Fermi surface are at 300 K, without spin–orbit coupling, averaged over magnetic domains. The plasma frequency is Drude's, unscreened. All electrons are taken to have one mean free path λ, which isn't calculated. Correlations that make electrons heavier are left out.", "These are the figures of the magnetic order that is given, and can change much with that order.", "The remaining notes are on the crystal's structure and ground state.", "Without a U, r²SCAN can turn an insulating sulfide or selenide with moments into a metal, as r²SCAN did GaV₄S₈ in our tests, though most such metals had no gap in HSE06 either.", "r²SCAN can give a metal moments that are too large, or that the real one lacks, and can choose the wrong order."], "caution": "The crystal's structure or ground state is in some doubt; see the notes after the results.", "structure": {"cell": {"a": 8.085, "c": 10.224}, "sites": [["Cu", "9b", 0.1588, 0.8412, 0], ["Cr", "3a", 0, 0, 0.1693], ["Te", "9b", 0.1728, 0.8272, 0.2522], ["S", "3a", 0, 0, 0.9521]], "relaxed_in": "r²SCAN", "starting_structure": "a calculated one, made by putting other elements into a structure from the Materials Project or the Crystallography Open Database and relaxing it with the learned potential PET-OMat"}, "values": {"plasma_frequency_eV": 1.67, "rms_fermi_velocity_1e5_m_per_s": 3.15, "resistivity_times_mean_free_path_1e-16_ohm_m2": 57.1, "lowest_plasma_frequency_eV": 1.65, "highest_plasma_frequency_eV": 1.69, "resistivity_times_mean_free_path_along_best_axis_1e-16_ohm_m2": 56.9, "resistivity_times_mean_free_path_along_worst_axis_1e-16_ohm_m2": 57.3}, "ground_state": {"method": "r²SCAN", "program": "dft", "energy_above_hull_meV_per_atom": 95, "magnetic_order": "antiferromagnetic"}, "notes_on_the_results": {"notes": ["The plasma frequency is 1.65 eV in the ab plane and 1.69 along c, with a root mean square of 1.67. On their own k-mesh, these sums have 0.26 states per eV and atom at the Fermi level.", "The resistivity times λ is 57.3 × 10⁻¹⁶ Ω m² in the ab plane and 56.9 along c, with a harmonic mean of 57.1.", "The remaining notes are on the crystal's structure and ground state.", "In its magnetic order, a distortion strains the crystal by up to 1.7%, which is averaged out in the structure that is given."]}, "run_times": {"this_property": ["r²SCAN single point with band energies, 6 runs (16 atoms, 216 k-points, spin-polarised): from 64 s (bands at 57 k-points) to 3.6 min (bands at 320 k-points) on 16 vCPUs (AMD EPYC), summing to 14 min.", "BoltzTraP2, band interpolation and Boltzmann transport, 3 runs (16 atoms, 14 bands): from 3 s (57 irreducible k-points) to 3 s (418 irreducible k-points) on 4 vCPUs (Intel Xeon), summing to 9 s.", "Together these used 3.8 vCPU-hours."]}}